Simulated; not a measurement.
{"formula": "MgCoSi2O6", "space_group": "C2/c", "property": "magnetic ordering temperature, exchange couplings and magnons", "method": {"name": "r²SCAN+U (U = 2.3 eV on Co) fit to collinear orders' energies, with a classical Monte Carlo", "program": "The DFT code and UppASD 6.0.2", "known_error": "On oxides and fluorides with a U it was mostly too low, and came within a quarter of the measured ordering temperature for 7 of 9 in our first test but only 1 of 11 in a second, where it gave 0.1 to 2 times the measured one, and it was far too high for a ferromagnetic iodide."}, "notes": ["The couplings are from the energies of collinear orders, with the relaxed crystal held. 14 runs were made, in cells of up to 40 atoms. The k-meshes have 24 to 48 points.", "The magnons are from linear spin-wave theory without anisotropy.", "The Curie–Weiss temperature is much rougher than an ordering temperature, and can have the wrong sign where couplings compete.", "A coupling's neighbours are the number of such pairs that an atom of its first site has, on average.", "With the same couplings, quantum spins S would have mean-field and Curie–Weiss temperatures (S + 1)/S times as large as these classical ones.", "With a U the couplings and magnons may still be too strong. Classical spins order too low, which can hide that in the temperature.", "The remaining notes are on the crystal's structure and ground state.", "In our tests on oxides, the gap in r²SCAN with a U missed measured ones by 0.5 eV on average, and was about as often too wide as too narrow.", "r²SCAN+U can choose the wrong magnetic order, or give one to a crystal that really has none."], "caution": "The crystal's structure or ground state is in some doubt; see the notes after the results.", "structure": {"cell": {"a": 9.428, "b": 8.888, "c": 4.994, "beta": 102.04}, "sites": [["Mg", "4e", 0, 0.2693, 0.25], ["Co", "4e", 0, 0.9043, 0.25], ["Si", "8f", 0.2005, 0.4102, 0.7859], ["O", "8f", 0.1238, 0.0942, 0.1455], ["O", "8f", 0.1199, 0.2685, 0.6301], ["O", "8f", 0.1475, 0.4416, 1.0809]], "relaxed_in": "r²SCAN+U (U = 2.3 eV on Co)", "starting_structure": "a calculated one from the Materials Project"}, "values": {"neel_temperature_K": 18, "mean_field_temperature_K": 33, "curie_weiss_temperature_K": 19, "model_keeps_the_order": true, "magnon_bandwidth_meV": 10, "fastest_magnon_speed_km_per_s": 1.0, "slowest_magnon_speed_km_per_s": 0.78, "mean_spins_with_what_they_induce_μB": {"Co": 3.0}, "chief_couplings": [{"pair": "Co–Co", "distance_Å": 3.02, "neighbours": 2, "spins": "parallel", "J_meV": 3.34}, {"pair": "Co–Co", "distance_Å": 4.99, "neighbours": 2, "spins": "parallel", "J_meV": 0.03}, {"pair": "Co–Co", "distance_Å": 5.57, "neighbours": 2, "spins": "opposed", "J_meV": -0.78}, {"pair": "Co–Co", "distance_Å": 6.48, "neighbours": 4, "spins": "opposed", "J_meV": -0.08}]}, "ground_state": {"method": "r²SCAN+U", "program": "dft", "energy_above_hull_meV_per_atom": 20, "magnetic_order": "antiferromagnetic"}, "notes_on_the_results": {"notes": ["They are fitted to E = −Σ J e·e over pairs of unit vectors, so a positive J favours parallel spins. There are 5 couplings, out to 6.5 Å, which take in those of longer bonds. Of the couplings, 1 is too small to tell from none, and taken as none. The fit misses the energies by 0.02 meV per spin, where those energies span 8.2 meV per spin.", "All of one atom's couplings add up to: Co +8.62 meV. In such a sum each counts as positive where it favours this order. In the model, parallel spins lie 1.9 meV per spin above this order, with the structure held.", "In the model this order is stable against every small turn, so no spiral, canting or other order lies lower.", "The remaining notes are on the crystal's structure and ground state.", "The crystal's relaxation moved far from the starting structure.", "The crystal lies 20 meV per atom above another structure of this formula, one from the Materials Project in space group Pbca."]}, "run_times": {"this_property": ["r²SCAN+U single point, 12 runs (40 atoms, spin-polarised): from 12 s (24 k-points) to 21 s (30 k-points) on 16 vCPUs (AMD EPYC), summing to 3.2 min.", "r²SCAN+U single point, 2 runs (20 atoms, 48 k-points, spin-polarised): 17 to 31 s each on 4 vCPUs (AMD EPYC).", "UppASD, classical Heisenberg Monte Carlo temperature scan with the model's ground state and spin waves (4 spins and 20 couplings per cell, supercells of some thousands of spins): 31 s on 16 vCPUs (AMD EPYC).", "Together these used 63 vCPU-minutes."]}}